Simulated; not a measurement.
{"formula": "MnRhPdPt", "space_group": "Pmmm", "property": "relaxed structure and formation energy", "method": {"name": "r²SCAN", "program": "dft", "known_error": "On magnetic metals in our tests, it missed measured formation enthalpies by 0.08 eV per atom and volumes by 2% on average. Its competing phases and elements may have used any of our builds. Put on one zero, their energies agreed within 0.13 meV per atom in nine of ten, but about one magnetic run in fifty ended in another state."}, "notes": ["A learned potential took the relaxation's first steps, and DFT finished it. No distortion of lower symmetry was looked for, except any that an order of spins or orbitals brings, so the crystal may be unstable against one.", "The values with spin–orbit coupling rest on a further run, with no atom moved and the spins started along c. All the others leave it out.", "The hull is built from a list of measured and predicted phases of these elements, in the same method. Most of those were relaxed by a learned potential and then loosely by DFT, which in a few left the potential's cell as it was.", "In our tests the cohesive energies of 22 transition metals missed by 0.4 eV per atom on average, and a compound carries its elements' errors in proportion.", "The states at the Fermi level are averaged over about 0.1 eV.", "Our list of phases has no other structure of this formula, so none was compared.", "r²SCAN can give a metal moments that are too large, or that the real one lacks, and can choose the wrong order."], "values": {"formation_energy_eV_per_atom": -0.343, "energy_above_hull_meV_per_atom": 56, "cohesive_energy_eV_per_atom": 4.96, "band_gap_eV": 0.0, "states_at_fermi_level_per_eV_per_atom": 0.84, "unenhanced_sommerfeld_coefficient_mJ_per_K2_per_mol_of_atoms": 1.98, "density_g_per_cm3": 13.17, "volume_Å3_per_atom": 14.48, "magnetic_order": "antiferromagnetic", "kind_of_order_is_decided_in_this_method": true, "net_moment_μB_per_formula_unit": 0.0, "formation_energy_with_spin_orbit_eV_per_atom": -0.339, "band_gap_with_spin_orbit_eV": 0.0, "states_at_fermi_level_with_spin_orbit_per_eV_per_atom": 0.86, "dimensions_of_bonding": 3, "is_polar": false, "nearest_neighbours_Å": {"Mn–Rh": 2.72, "Pd–Pt": 2.72}, "neighbours": {"Mn": "4 Rh at 2.72 Å, 4 Pt at 2.74 Å and 4 Pd at 2.75 Å [cuboctahedron]", "Rh": "4 Mn at 2.72 Å, 4 Pd at 2.74 Å and 4 Pt at 2.75 Å [cuboctahedron]", "Pd": "4 Pt at 2.72 Å, 4 Rh at 2.74 Å and 4 Mn at 2.75 Å [cuboctahedron]", "Pt": "4 Pd at 2.72 Å, 4 Mn at 2.74 Å and 4 Rh at 2.75 Å [cuboctahedron]"}, "shortest_distances_of_other_pairs_Å": {"Mn–Mn": 3.83, "Rh–Rh": 3.83, "Pd–Pd": 3.83, "Pt–Pt": 3.83}, "lowest_mixture_of_other_formulas": [{"formula": "MnPdPt", "space_group": "P4/mmm", "share_of_atoms": 0.75, "formation_energy_eV_per_atom": -0.532, "structure_is_from": "our own calculations"}, {"formula": "Rh", "share_of_atoms": 0.25}], "energy_above_that_mixture_meV_per_atom": 56}, "structure": {"cell": {"a": 3.865, "b": 3.834, "c": 3.909}, "sites": [["Mn", "1a", 0, 0, 0], ["Rh", "1f", 0.5, 0.5, 0], ["Pd", "1d", 0.5, 0, 0.5], ["Pt", "1g", 0, 0.5, 0.5]], "relaxed_in": "r²SCAN", "before_relaxation": {"source": "a calculated one from the Open Quantum Materials Database", "space_group": "Pmmm", "cell": {"a": 3.868, "b": 3.885, "c": 3.896}, "sites": [["Mn", "1a", 0, 0, 0], ["Rh", "1f", 0.5, 0.5, 0], ["Pd", "1d", 0.5, 0, 0.5], ["Pt", "1g", 0, 0.5, 0.5]]}}, "notes_on_the_results": {"notes": ["The formation energy is relative to antiferromagnetic δ-Mn (lower in r²SCAN than its usual form), fcc Rh, fcc Pd (ferromagnetic in r²SCAN, unlike the real metal; the moments lower that metal by about 10 meV per Pd atom) and fcc Pt."]}, "run_times": {"relaxation_and_ground_state": ["The learned potential PET-OMat, first guess at the structure, which DFT may not use (4 atoms): 7 s on 4 vCPUs (AMD EPYC).", "r²SCAN single point, 15 runs (spin-polarised): from 7 s (4 atoms, 150 k-points) to 20 s (8 atoms, 320 k-points, light settings) on 4 vCPUs (AMD EPYC), summing to 3.4 min.", "r²SCAN single point (8 atoms, 800 k-points, spin-polarised): 12 s on 16 vCPUs (AMD EPYC).", "r²SCAN relaxation, 4 runs (spin-polarised): from 9 s (4 atoms, 640 k-points, 5 steps) to 25 s (4 atoms, 3,456 k-points, 5 steps) on 16 vCPUs (AMD EPYC), summing to 69 s.", "r²SCAN single point with band energies (8 atoms, 800 k-points, bands at 283 k-points, spin-polarised): 18 s on 16 vCPUs (AMD EPYC).", "r²SCAN single point with density of states (8 atoms, 192 k-points, 1,536-point k-mesh for the density of states, spin-polarised): 14 s on 16 vCPUs (AMD EPYC).", "r²SCAN+SOC single point with density of states (8 atoms, 192 k-points, 1,536-point k-mesh for the density of states): 40 s on 16 vCPUs (AMD EPYC).", "Together these used 55 vCPU-minutes."]}}